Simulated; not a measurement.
{"formula": "Ca2Co2Sn2C", "space_group": "C2/m", "property": "orbital make-up of the electronic states", "method": {"name": "r²SCAN, with Löwdin's projections of the states", "program": "our DFT code", "known_error": "In our tests on 61 crystals, our DFT code and VASP agreed within 0.05 eV on a centre and 1 point on a share nine times in ten, but another choice of orbitals often changes a share by 10 to 60% of itself, and typically moves a centre by 0.1 eV, or by 0.3 for an early metal's d and 0.7 for a metal's p."}, "notes": ["Our DFT code projects the states on free atoms' orbitals, made orthogonal by Löwdin's method, and our own script averages over energy, so counts and shares are approximate.", "A shell's centre is the mean energy of the middle 80% of its filled states, over all its element's atoms, and its marks are the means around their 10% and 90% points. Its count includes its share of the bonds, so a formally empty shell has one too.", "Energies are from the Fermi level, and states are counted down to −12 eV, or −17 for Sn 5s, Sn 5p and C 2p. A shell may have gaps between its marks, so its centre is a mean and needn't be a level. Weight in a distant band can pull a mark far out, and the centre too.", "Densities of states are of both spins, and are converged to about 5%, except beside narrow peaks and in dips. Those at the Fermi level are averaged over about 0.1 eV, so beside a steep edge they take in its tail.", "The rest of the states lies in shells that aren't named, such as most elements' outer s, or in no orbital, as between the atoms. Most metals' empty p shells aren't projected on, so their neighbours' counts and shares take in part of that weight.", "The empty d shell of Ca is projected on for the shares, and not for the counts.", "The d shell of Ca is wide enough to take in part of the neighbours' states, so its weight at the Fermi level can be too high.", "These states are calculated without spin–orbit coupling, which would split Sn 5p.", "The remaining notes are on the crystal's structure and ground state.", "r²SCAN puts the magnetic metals Cr, Fe and Co too low in energy beside many of their compounds, so one that has been made can seem unstable, most of all where that element is among its competing phases.", "r²SCAN can give a metal moments that are too large, or that the real one lacks, and can choose the wrong order."], "values": {"filled_shells": {"Co 3d": {"electrons_per_atom": 7.9, "centre_eV": -2.14, "lower_mark_eV": -4.2, "upper_mark_eV": -0.8}, "Sn 5s": {"electrons_per_atom": 1.6, "centre_eV": -7.69, "lower_mark_eV": -9.0, "upper_mark_eV": -3.9}, "Sn 5p": {"electrons_per_atom": 3.3, "centre_eV": -2.61, "lower_mark_eV": -5.0, "upper_mark_eV": -0.7}, "C 2p": {"electrons_per_atom": 3.4, "centre_eV": -3.85, "lower_mark_eV": -4.9, "upper_mark_eV": -1.4}}, "states_at_the_fermi_level_per_eV_per_atom": 0.37, "mean_states_per_eV_per_atom_in_ranges_from_the_fermi_level": {"−1.5 to 0 eV": 0.72, "−0.3 to 0 eV": 0.45, "0 to 0.3 eV": 0.42, "0 to 1.5 eV": 0.49}, "shares_at_the_fermi_level_percent": {"Co 3d": 42, "Sn 5p": 24, "Ca 3d": 18, "C 2p": 7, "Sn 5s": 2, "the rest": 7}, "states_at_the_fermi_level_per_eV_per_atom_of_its_element": {"Ca 3d": 0.23, "Co 3d": 0.55, "Sn 5s": 0.023, "Sn 5p": 0.31, "C 2p": 0.18}}, "structure": {"cell": {"a": 11.328, "b": 4.249, "c": 7.278, "beta": 129.07}, "sites": [["Ca", "4i", 0.4466, 0, 0.1726], ["Co", "4i", 0.1802, 0, 0.2688], ["Sn", "4i", 0.1678, 0, 0.6097], ["C", "2a", 0, 0, 0]], "relaxed_in": "r²SCAN", "starting_structure": "a calculated one from the Alexandria database"}, "ground_state": {"method": "r²SCAN", "program": "our DFT code", "energy_above_hull_meV_per_atom": 147, "magnetic_order": "antiferromagnetic"}, "notes_on_the_results": {"notes": ["Within 1.5 eV of the Fermi level the density of states, per eV and atom and averaged over about 0.1 eV, is highest (1.44) at the lower end of that range. Within 1.5 eV of the Fermi level it is lowest (0.37) at the Fermi level."]}, "run_times": {"this_property": ["Our DFT code, r²SCAN single point with density of states, 2 runs (14 atoms, 180 k-points, 1,152-point k-mesh for the density of states, spin-polarised): 66 to 78 s each on 16 vCPUs (AMD EPYC).", "Of these, the runs added for the analysis of the shells (methods run: r²SCAN) used 21 vCPU-minutes.", "Of these, the runs added for the analysis of the Fermi level (methods run: r²SCAN) used 18 vCPU-minutes.", "A calculation may also rest on runs that weren't added for it."]}}